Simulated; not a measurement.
{"material": "amorphous SiO₂/largely crystalline HfO₂ with an oxide layer of 50% La and 50% Ra", "family": "dipole layers between amorphous silica and largely crystalline hafnia", "design": {"dopant": "La", "codopant": "Ra", "share": 50}, "added_cations_1e14_per_cm2": {"La": 3.63, "Ra": 3.63}, "method": "Learned potentials made this structure. NEP89 quenched the two films, and PET-MAD relaxed them, and then, with every mass set to 25 u, melted the middle of the stack at 5000 K, held it at 3200 K for 4.5 ps, cooled it to 1400 K in 9 ps and then to 100 K, and relaxed it. r²SCAN at 500 eV (PAW, Γ point, dipole correction) then relaxed it for up to 12 steps, towards 0.12 eV/Å. Atoms tagged 0 stayed where the potentials put them, and those tagged 2 moved as one body. The undoped stacks' and crystalline oxides' values were calculated beforehand in the DFT code, with the same PAW files. A threshold shift is the vacuum step of a blank, which is the same stack with a layer of HfO₂, less this stack's.", "check_against_measurements": "This method missed its check: for six elements, differences between mean shifts were 0.32 V off, where 0.25 was allowed and predicting no change gives 0.44. That supports a large change's direction, and not its size. The other quantities are unchecked. No measured shift was compared for Ra.", "limits": "There is no silicon channel, gate metal or fixed charge, and the layer was put at the interface by hand. The potentials have no explicit long-range electrostatics. PET-MAD's energies favour large dipoles more than r²SCAN's do, so it probably exaggerates differences between layers. The slab's free faces can set its gap. The melt's height is fixed by an assumed volume for each oxide, which the added thickness mostly repeats.", "note": "This is one small glass. Its step scatters from glass to glass by 0.6 to 1.2 V, depending on the layer, so only the mean of many is a prediction. A state's shares are as the DFT code divides it among the atoms, and another division would give other shares.", "zero_of_the_shifts": "The blank only adds HfO₂ to HfO₂, which should shift nothing, yet its vacuum step lies 0.26 ± 0.05 V from that of the stack with no layer, for an unknown cause. So the zero of these shifts is unsure by about that much, and those from the blank were mostly more negative than the measured ones.", "threshold_shift_of_all_cells_V": {"mean": -1.103, "standard_error": 0.084, "cells": 127, "mean_from_the_stack_with_no_layer": -0.842}, "r2SCAN": {"vacuum_step_hafnia_less_silica_eV": -0.215, "slab_gap_eV": 3.682, "highest_filled_state_shares": {"Si": 0.0, "O": 0.96, "Hf": 0.04, "La": 0.0, "Ra": 0.0}, "lowest_empty_state_shares": {"Si": 0.05, "O": 0.58, "Hf": 0.02, "La": 0.24, "Ra": 0.11}, "threshold_shift_V": -1.178, "largest_force_left_eV_per_angstrom": 0.104, "dopants": {"La": {"effective_coordination_number": 4.37, "oxygen_bond_angstrom": 2.363, "share_of_its_oxygens_on_Si": 0.6, "share_of_its_oxygens_on_Hf": 0.27}, "Ra": {"effective_coordination_number": 5.9, "oxygen_bond_angstrom": 2.779, "share_of_its_oxygens_on_Si": 0.46, "share_of_its_oxygens_on_Hf": 0.54}}, "Si_O_Si_bridges": 44, "oxygens_on_one_Si": 9, "O_O_bonds": 0}, "structure_from_the_learned_potentials": {"cell_angstrom": [10.5, 10.5, 30.0], "elements": "Si O O O O O O O O O Si Si O Si O O O O O Si O O Si Si Si O O Si O O O O O Si Si Si Si O O O Si O Si O O Si O Si O O O O O O O Si Si O O Si O Si Si O O Si O O O O O Si Hf Hf O Hf Hf O O O Hf O Hf O O O O O O O O O O O Hf Hf O O O O O O O O O O O Hf O O O Hf O Hf Hf O Hf O O Hf O Hf Hf O O Hf O O Hf O O Hf Hf O Hf O O O Hf O Hf O O Hf O La La La Ra O Ra O Ra O O O O O O La O Ra", "tags": "010010000000111110100001100110100011110101010110101010110010011000011110111212122212222222211122112221121221121212111212122211122111212111121221111111111111111111", "positions_angstrom": [[1.001, 0.464, 6.396], [0.741, 8.974, 9.885], [0.733, 9.462, 5.769], [10.414, 1.648, 6.054], [2.978, 7.795, 10.875], [9.079, 9.995, 8.733], [3.467, 5.588, 7.608], [7.79, 6.24, 5.408], [2.524, 7.428, 5.782], [0.857, 7.606, 7.72], [3.625, 1.691, 6.859], [9.263, 5.832, 5.99], [9.636, 1.729, 19.083], [5.73, 1.474, 14.544], [4.811, 0.197, 13.898], [7.72, 2.638, 10.506], [6.641, 4.765, 11.972], [1.061, 4.887, 7.957], [0.696, 7.587, 12.13], [0.24, 6.236, 8.35], [2.949, 3.075, 7.346], [9.174, 3.035, 8.087], [0.988, 7.881, 6.118], [8.112, 4.185, 11.389], [3.539, 2.927, 10.795], [4.939, 6.402, 5.459], [7.831, 2.153, 6.029], [1.185, 0.965, 11.757], [0.295, 6.266, 9.957], [4.55, 7.909, 7.54], [5.885, 2.62, 13.352], [6.599, 3.22, 8.087], [0.977, 0.293, 8.001], [2.572, 4.368, 8.22], [4.862, 9.041, 13.838], [0.079, 10.293, 9.228], [0.155, 6.089, 11.551], [7.56, 9.156, 10.644], [10.41, 6.859, 5.398], [4.449, 9.852, 10.166], [3.802, 6.824, 6.574], [0.134, 0.863, 10.48], [9.294, 2.764, 6.464], [8.199, 4.804, 9.834], [5.089, 1.95, 6.192], [4.503, 8.366, 10.726], [2.913, 3.981, 9.742], [7.906, 3.385, 9.064], [2.364, 2.0, 11.398], [3.947, 0.714, 8.093], [4.958, 2.184, 15.756], [9.305, 6.053, 7.614], [6.203, 8.455, 14.499], [6.349, 5.993, 7.569], [1.026, 5.059, 12.398], [5.424, 4.118, 12.893], [7.565, 9.588, 9.063], [6.233, 4.165, 5.633], [9.082, 5.832, 11.904], [6.339, 5.727, 5.963], [6.504, 0.295, 8.838], [4.974, 0.622, 9.317], [1.582, 8.583, 11.18], [2.498, 0.951, 5.948], [7.126, 8.416, 8.044], [6.422, 2.822, 6.5], [9.533, 4.225, 5.738], [8.856, 3.403, 12.583], [5.459, 7.336, 9.887], [4.102, 3.885, 11.971], [4.739, 1.966, 10.226], [5.906, 7.376, 8.275], [2.007, 2.949, 20.517], [8.735, 3.012, 20.418], [9.059, 9.12, 18.682], [8.834, 7.032, 24.174], [5.403, 8.185, 20.359], [1.83, 8.287, 22.589], [1.657, 1.357, 19.262], [1.834, 0.312, 22.784], [3.583, 9.699, 23.073], [5.333, 8.287, 22.591], [6.94, 5.377, 19.11], [0.086, 5.883, 24.597], [3.583, 3.076, 24.544], [8.833, 5.56, 22.788], [0.083, 8.322, 24.546], [5.332, 3.036, 22.588], [7.079, 3.075, 24.543], [7.082, 8.325, 24.549], [3.584, 0.636, 24.598], [7.172, 0.94, 14.913], [3.564, 4.259, 20.828], [10.474, 7.123, 20.386], [3.583, 4.447, 23.073], [0.083, 9.697, 23.076], [2.04, 6.64, 18.792], [2.248, 2.29, 16.34], [0.084, 3.074, 24.542], [7.082, 0.635, 24.602], [1.834, 3.037, 22.588], [3.654, 1.625, 20.88], [0.17, 3.749, 20.883], [3.584, 5.885, 24.6], [3.566, 9.405, 20.975], [8.832, 8.287, 22.591], [5.335, 0.311, 22.784], [0.096, 10.386, 19.009], [8.71, 4.404, 19.056], [5.332, 5.561, 22.784], [3.692, 6.929, 20.674], [7.083, 9.698, 23.078], [2.225, 3.774, 18.567], [1.835, 7.032, 24.171], [3.87, 3.123, 17.171], [5.283, 6.744, 18.694], [5.358, 2.748, 20.438], [8.832, 0.311, 22.788], [3.937, 5.096, 16.825], [5.334, 1.782, 24.171], [7.057, 9.396, 20.962], [8.833, 1.783, 24.173], [5.333, 7.032, 24.174], [7.082, 5.886, 24.598], [0.845, 6.131, 15.098], [3.467, 0.178, 19.431], [4.537, 1.704, 18.506], [0.084, 0.635, 24.598], [1.834, 1.784, 24.171], [5.07, 9.525, 18.878], [0.003, 9.689, 20.927], [1.867, 7.896, 20.426], [7.082, 4.448, 23.073], [0.2, 0.564, 17.026], [0.084, 4.448, 23.072], [7.832, 6.178, 14.421], [5.309, 4.081, 18.833], [7.045, 1.801, 20.05], [8.808, 8.266, 20.535], [1.836, 5.562, 22.781], [0.628, 2.478, 17.534], [3.579, 8.326, 24.543], [8.832, 3.036, 22.589], [3.647, 5.585, 19.101], [6.954, 4.198, 20.95], [2.561, 6.112, 13.894], [7.26, 7.217, 12.573], [5.87, 6.458, 15.995], [10.266, 6.202, 17.69], [7.269, 6.968, 20.272], [7.116, 0.44, 17.723], [3.513, 8.357, 14.39], [1.768, 10.483, 15.06], [10.061, 3.669, 16.475], [4.995, 5.229, 13.965], [5.069, 8.461, 12.26], [1.922, 9.973, 11.949], [1.88, 9.333, 18.905], [0.392, 1.183, 13.109], [9.62, 4.686, 14.412], [7.503, 5.904, 17.28], [8.239, 0.828, 12.407]]}, "structure_after_r2SCAN": {"cell_angstrom": [10.5, 10.5, 30.0], "elements": "Si O O O O O O O O O Si Si O Si O O O O O Si O O Si Si Si O O Si O O O O O Si Si Si Si O O O Si O Si O O Si O Si O O O O O O O Si Si O O Si O Si Si O O Si O O O O O Si Hf Hf O Hf Hf O O O Hf O Hf O O O O O O O O O O O Hf Hf O O O O O O O O O O O Hf O O O Hf O Hf Hf O Hf O O Hf O Hf Hf O O Hf O O Hf O O Hf Hf O Hf O O O Hf O Hf O O Hf O La La La Ra O Ra O Ra O O O O O O La O Ra", "tags": "010010000000111110100001100110100011110101010110101010110010011000011110111212122212222222211122112221121221121212111212122211122111212111121221111111111111111111", "positions_angstrom": [[1.001, 0.464, 6.396], [0.736, 8.966, 9.865], [0.733, 9.462, 5.769], [10.414, 1.648, 6.054], [2.969, 7.79, 10.826], [9.079, 9.995, 8.733], [3.467, 5.588, 7.608], [7.79, 6.24, 5.408], [2.524, 7.428, 5.782], [0.857, 7.606, 7.72], [3.625, 1.691, 6.859], [9.263, 5.832, 5.99], [9.742, 1.693, 19.028], [5.801, 1.406, 14.521], [4.798, 0.15, 13.943], [7.746, 2.627, 10.487], [6.672, 4.71, 11.951], [1.061, 4.887, 7.957], [0.675, 7.607, 12.105], [0.24, 6.236, 8.35], [2.949, 3.075, 7.346], [9.174, 3.035, 8.087], [0.988, 7.881, 6.118], [8.148, 4.161, 11.375], [3.563, 2.929, 10.777], [4.939, 6.402, 5.459], [7.831, 2.153, 6.029], [1.22, 0.97, 11.738], [0.311, 6.264, 9.945], [4.55, 7.909, 7.54], [5.922, 2.547, 13.313], [6.599, 3.22, 8.087], [0.977, 0.293, 8.001], [2.572, 4.368, 8.22], [4.868, 8.998, 13.826], [0.077, 10.294, 9.235], [0.188, 6.091, 11.548], [7.558, 9.14, 10.626], [10.41, 6.859, 5.398], [4.451, 9.847, 10.151], [3.802, 6.824, 6.574], [0.154, 0.87, 10.469], [9.294, 2.764, 6.464], [8.204, 4.806, 9.816], [5.089, 1.95, 6.192], [4.492, 8.361, 10.714], [2.934, 3.997, 9.733], [7.906, 3.385, 9.064], [2.399, 1.983, 11.341], [3.947, 0.714, 8.093], [5.112, 2.16, 15.753], [9.305, 6.053, 7.614], [6.207, 8.384, 14.452], [6.349, 5.993, 7.569], [1.099, 5.078, 12.366], [5.471, 4.053, 12.874], [7.565, 9.588, 9.063], [6.233, 4.165, 5.633], [9.117, 5.819, 11.875], [6.339, 5.727, 5.963], [6.504, 0.295, 8.838], [4.979, 0.62, 9.316], [1.583, 8.582, 11.162], [2.498, 0.951, 5.948], [7.126, 8.416, 8.044], [6.422, 2.822, 6.5], [9.533, 4.225, 5.738], [8.926, 3.396, 12.548], [5.448, 7.322, 9.875], [4.139, 3.862, 11.957], [4.759, 1.984, 10.185], [5.906, 7.376, 8.275], [2.128, 2.911, 20.467], [8.853, 2.971, 20.356], [9.184, 9.074, 18.611], [8.945, 6.978, 24.119], [5.517, 8.142, 20.299], [1.941, 8.232, 22.535], [1.765, 1.333, 19.228], [1.944, 0.258, 22.73], [3.694, 9.644, 23.019], [5.443, 8.232, 22.537], [7.046, 5.336, 19.06], [0.197, 5.828, 24.543], [3.694, 3.021, 24.49], [8.944, 5.506, 22.733], [0.194, 8.268, 24.492], [5.442, 2.982, 22.534], [7.19, 3.02, 24.489], [7.193, 8.27, 24.494], [3.695, 0.581, 24.543], [7.23, 0.822, 14.841], [3.682, 4.222, 20.78], [10.591, 7.088, 20.351], [3.694, 4.393, 23.019], [0.194, 9.643, 23.021], [2.158, 6.638, 18.722], [2.388, 2.269, 16.304], [0.194, 3.02, 24.488], [7.193, 0.581, 24.548], [1.944, 2.983, 22.534], [3.769, 1.587, 20.848], [0.285, 3.684, 20.841], [3.694, 5.83, 24.546], [3.676, 9.363, 20.931], [8.943, 8.232, 22.537], [5.446, 0.257, 22.729], [0.203, 10.361, 18.928], [8.817, 4.36, 19.004], [5.443, 5.507, 22.73], [3.798, 6.887, 20.622], [7.193, 9.643, 23.023], [2.353, 3.751, 18.532], [1.945, 6.978, 24.117], [4.004, 3.088, 17.142], [5.396, 6.696, 18.653], [5.468, 2.712, 20.384], [8.943, 0.256, 22.734], [4.039, 5.067, 16.756], [5.444, 1.728, 24.117], [7.165, 9.349, 20.901], [8.944, 1.728, 24.119], [5.443, 6.978, 24.119], [7.192, 5.831, 24.543], [0.867, 6.099, 15.076], [3.573, 0.139, 19.4], [4.654, 1.657, 18.476], [0.194, 0.581, 24.544], [1.945, 1.73, 24.117], [5.149, 9.464, 18.827], [0.1, 9.666, 20.868], [1.972, 7.863, 20.358], [7.192, 4.394, 23.018], [0.348, 0.54, 16.972], [0.195, 4.394, 23.018], [7.844, 6.146, 14.347], [5.416, 4.041, 18.763], [7.152, 1.771, 20.039], [8.933, 8.247, 20.472], [1.946, 5.508, 22.727], [0.764, 2.453, 17.472], [3.69, 8.271, 24.489], [8.943, 2.982, 22.535], [3.735, 5.56, 19.046], [7.054, 4.17, 20.892], [2.623, 6.024, 13.948], [7.252, 7.174, 12.525], [5.952, 6.413, 15.966], [10.352, 6.181, 17.668], [7.407, 6.939, 20.188], [7.193, 0.426, 17.732], [3.526, 8.299, 14.367], [1.911, 10.496, 14.987], [10.189, 3.605, 16.383], [5.058, 5.163, 13.952], [5.055, 8.459, 12.237], [1.935, 9.969, 11.921], [1.995, 9.316, 18.863], [0.464, 1.221, 13.096], [9.637, 4.67, 14.398], [7.604, 5.852, 17.223], [8.349, 0.814, 12.408]]}, "run_times": ["melt and quench of 2 cells with the learned potential PET-MAD, 64 runs (162 atoms): 2,928 to 5,736 s each on 4 vCPUs (AMD EPYC, Intel Xeon).", "r²SCAN relaxation, 128 runs (162 atoms): 255 to 2,929 s each on 16 vCPUs (AMD EPYC, Intel Xeon).", "HSE06 single point, 4 runs (162 atoms): 498 to 577 s each on 16 vCPUs (AMD EPYC)."]}